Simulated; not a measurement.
{"formula": "Sr6CaHf(BO3)6", "space_group": "R-3", "property": "thermal expansion", "method": {"name": "the quasi-harmonic approximation to first order (Grüneisen's relation), by finite displacements in r²SCAN", "program": "The DFT code for the forces and stresses, with our own scripts for the phonons and their sums", "known_error": "In our test of r²SCAN on 31 insulators without moments, mostly simple and all bonded in three dimensions, the mean coefficient near 300 K was typically 9% from the measured one, and nine in ten were within 20%, while the seven whose axes were compared, all uniaxial, were typically 1 × 10⁻⁶/K off along an axis and 4 at worst, which a crystal that expands more may exceed."}, "notes": ["The phonons are frozen waves at one special wavevector, in a supercell of 64 atoms, with the crystal pulled and pushed by up to 0.8%.", "The modes and the stiffness are kept as at 0 K, so above 300 K a real crystal's coefficient usually rises further than these do.", "The full quasi-harmonic approximation, which lets the crystal soften as it swells, tends to overshoot in insulators. Here the full approximation takes each frequency as a straight line in the strain. In our test on seven cubic crystals, a fifth to a third of its rise over the first-order value came from that simplification.", "The listed modes are at the volume of 0 K, and their Grüneisen parameters are for pressure from all sides. A single mode's is less sure than a group's, above all at a low frequency.", "Left out are defects, melting and other changes of phase, and any anharmonicity beyond the modes' shift with strain.", "A mean coefficient is over the directions, and at one temperature unless a range is named. The bulk moduli are Reuss's bound. Those at 0 and 300 K are the static lattice's at those temperatures' volumes, so they have only the softening that comes from swelling. The modes are grouped by frequency, and their Grüneisen parameters are weighted by heat capacity. Those, the thermal pressures and any compliances are at the volume of 0 K with zero-point motion, and the mean coefficient is the thermal pressure over three times the modulus there.", "Wavevectors q are in the reciprocal axes of the conventional cell.", "The values leave out spin–orbit coupling.", "The remaining notes are on the crystal's structure and ground state.", "The gap in r²SCAN is typically 20 to 30% too narrow, by our tests."], "caution": "Some of these results are doubtful; see the notes after them.", "values": {"mean_linear_expansion_at_300_K_1e-6_per_K": 15.9, "expansion_by_axis_at_300_K_1e-6_per_K": {"a": 21, "b": 21, "c": 6.1}, "thermal_pressure_by_axis_at_300_K_MPa_per_K": {"a": 3.1, "b": 3.1, "c": 2.5}, "compliances_at_0_K_per_TPa": {"S11 + S12": 8.41, "S13": -2.24, "S33": 7.96}, "mean_linear_expansion_by_temperature_1e-6_per_K": {"100 K": 9.9, "200 K": 14.3, "300 K": 15.9, "400 K": 16.6, "500 K": 17.0, "700 K": 17.5, "1000 K": null, "1300 K": null}, "mean_linear_expansion_from_300_to_1000_K_1e-6_per_K": null, "fully_quasi_harmonic_expansion_at_300_K_1e-6_per_K": 18.1, "mean_gruneisen_parameter_at_300_K": 1.36, "mean_frequency_by_third_of_the_modes_cm-1": {"lowest": 129, "middle": 316, "highest": 947}, "gruneisen_parameter_by_third_of_the_modes": {"lowest": 1.8, "middle": 1.2, "highest": 0.2}, "part_of_mean_expansion_by_third_of_the_modes_1e-6_per_K": {"lowest": 9.7, "middle": 5.8, "highest": 0.3}, "thermal_pressure_at_300_K_MPa_per_K": 3.0, "zero_point_swelling_percent_of_volume": 0.92, "volume_at_300_K_Å3_per_atom": 12.95, "density_at_300_K_g_per_cm3": 4.4, "static_bulk_modulus_GPa": 68, "bulk_modulus_at_0_K_GPa": 63, "bulk_modulus_at_300_K_GPa": 58, "heat_capacity_at_constant_pressure_at_300_K_J_per_K_mol_atoms": 17.5, "specific_heat_at_300_K_J_per_g_K": 0.509, "calculated_wavevectors": [{"at": "q = (1/2, 0, 1/2)", "modes_as_cm-1_and_gruneisen_parameter": [[55, 1.3], [65, 2.5], [71, 1.3], [73, 4.4], [74, 3.0], [82, 3.9], [90, 2.1], [90, 1.9], [99, 2.7], [100, 0.7], [103, 0.5], [112, 1.9], [114, 2.0], [121, 1.4], [124, 1.9], [128, 2.0], [131, 1.2], [135, 1.3], [136, 1.5], [141, 1.4], [146, 1.3], [155, 1.7], [158, 1.8], [163, 0.6], [170, 1.3], [171, 0.58], [171, 1.75], [177, 2.17], [189, 1.67], [189, 1.86], [192, 1.61], [194, 1.68], [201, 0.83], [213, 0.78], [213, 1.94], [217, 1.03], [222, 0.96], [227, 1.37], [228, 1.24], [235, 1.47], [236, 1.18], [239, 1.49], [240, 1.06], [263, 1.22], [269, 1.2], [273, 1.94], [274, 1.36], [289, 2.18], [290, 1.68], [292, 2.55], [298, 1.38], [310, 1.89], [314, 1.66], [326, 1.1], [335, 0.98], [346, 0.87], [349, 0.92], [352, 0.93], [356, 1.4], [397, 0.77], [569, 0.18], [574, 0.22], [576, 0.2], [577, 0.22], [578, 0.22], [582, 0.26], [614, 0.31], [624, 0.34], [625, 0.34], [628, 0.3], [629, 0.33], [644, 0.35], [737, -0.12], [742, -0.1], [746, -0.07], [756, -0.05], [758, -0.04], [759, -0.05], [929, 0.25], [935, 0.28], [938, 0.28], [939, 0.27], [940, 0.28], [963, 0.22], [1168, 0.48], [1171, 0.44], [1187, 0.44], [1190, 0.45], [1204, 0.48], [1280, 0.29], [1315, 0.17], [1331, 0.13], [1338, 0.15], [1341, 0.17], [1345, 0.27], [1363, 0.13]]}]}, "structure": {"cell": {"a": 12.291, "c": 9.325}, "sites": [["Sr", "18f", 0.0362, 0.4666, 0.3128], ["Ca", "3a", 0, 0, 0], ["Hf", "3b", 0, 0, 0.5], ["B", "18f", 0.0597, 0.1961, 0.2376], ["O", "18f", 0.0068, 0.2641, 0.1906], ["O", "18f", 0.0345, 0.8669, 0.1538], ["O", "18f", 0.0437, 0.1587, 0.3825]], "relaxed_in": "r²SCAN", "starting_structure": "a calculated one from the Materials Cloud three-dimensional crystals database, as copied in the data set Massive Atomic Diversity"}, "ground_state": {"method": "r²SCAN", "program": "dft", "energy_above_hull_meV_per_atom": 0, "magnetic_order": "none"}, "notes_on_the_results": {"notes": ["As a check, another set that samples the zone more coarsely (one special wavevector, in a supercell of 64 atoms) gives a mean coefficient of 15.7 × 10⁻⁶/K and a mean Grüneisen parameter of 1.34, both at 300 K. Along an axis the two sets' coefficients differ by up to 0.3 × 10⁻⁶/K. Both sets were chosen by the learned potentials PET-OMAD and PET-MAD, which give 23.2 and 16.8 × 10⁻⁶/K for the mean coefficient at 300 K, on structures that the potentials relaxed and DFT didn't.", "By 1000 K its length along an axis has changed by over 1.7%, beyond which this first-order theory isn't trusted. At face value, and if the crystal stays solid, its mean coefficients in 10⁻⁶/K are 17.8 at 1000 K, 17.9 at 1300 K and an average of 17.2 from 300 to 1000 K, none of which is counted as a result.", "In the coarser set of wavevectors, the Grüneisen parameters of the groups of modes differ by up to 0.05, and their mean frequencies by up to 1%.", "Modes with a negative Grüneisen parameter cancel under 1% of what the rest adds to the mean coefficient. In the coarser set that share is 0%.", "In DFT the crystal has no imaginary mode at the wavevectors that were calculated for these numbers, near the volume that zero-point motion gives it. It is stable throughout the zone in the learned potentials PET-OMAD, PET-MAD and PET-OMat, on structures that the potentials relaxed and DFT didn't.", "A separate calculation of its harmonic spectrum, by frozen waves, found no imaginary mode at its own wavevectors."]}, "run_times": {"this_property": ["The learned potential PET-OMAD, relaxation, and quasi-harmonic phonons in supercells (32-atom unit cell): 3.3 min on 16 vCPUs (AMD EPYC).", "The learned potential PET-MAD, relaxation, and quasi-harmonic phonons in supercells (32-atom unit cell): 3.6 min on 16 vCPUs (AMD EPYC).", "The learned potential PET-OMat, relaxation, and quasi-harmonic phonons in supercells (32-atom unit cell): 3.0 min on 16 vCPUs (AMD EPYC).", "r²SCAN single point, 296 runs: from 6 s (32 atoms, 4×4×4 k-mesh) to 81 s (64 atoms, 18 k-points) on 16 vCPUs, summing to 2.6 h.", "Together these used 44 vCPU-hours."]}}